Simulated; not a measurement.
{"formula": "Ti6CoSe2", "space_group": "P-62m", "property": "electric field gradients and quadrupole couplings", "method": {"name": "r²SCAN", "program": "dft", "known_error": "In our tests on 74 crystals, 83 quadrupole couplings of various elements lay typically 10% from the measured ones, and within 25% four times in five, though small ones can be far off."}, "notes": ["The gradients are for atoms at rest. Vzz is the tensor's principal value of largest size. A coupling is the size of eQVzz/h, for the isotope's tabulated quadrupole moment Q (Stone, IAEA, INDC(NDS)-0833, 2021). A site's number counts its element's sites in the structure's order."], "caution": "Some of these results are doubtful; see the notes after them.", "values": {"sites": {"Ti1": {"Vzz_1e21_V_per_m2": -5.56, "asymmetry": 0.52, "isotope": "49Ti", "quadrupole_coupling_size_MHz": 33.2, "highest_NQR_line_MHz": 6.91}, "Ti2": {"Vzz_1e21_V_per_m2": -3.21, "asymmetry": 0.76, "isotope": "49Ti", "quadrupole_coupling_size_MHz": 19.2, "highest_NQR_line_MHz": 3.86}, "Co": {"Vzz_1e21_V_per_m2": 6.62, "asymmetry": 0.0, "Vzz_axis": "along c", "isotope": "59Co", "quadrupole_coupling_size_MHz": 67.3, "highest_NQR_line_MHz": 14.4}, "Se": {"Vzz_1e21_V_per_m2": -5.22, "asymmetry": 0.0}}}, "structure": {"cell": {"a": 6.917, "c": 3.346}, "sites": [["Ti", "3f", 0.4124, 0, 0], ["Ti", "3g", 0.7536, 0, 0.5], ["Co", "1a", 0, 0, 0], ["Se", "2d", "1/3", "2/3", 0.5]], "relaxed_in": "r²SCAN", "starting_structure": "a calculated one from the Open Quantum Materials Database"}, "ground_state": {"method": "r²SCAN", "program": "dft", "energy_above_hull_meV_per_atom": 8, "magnetic_order": "none"}, "notes_on_the_results": {"notes": ["By Löwdin's projections, Co's d orbitals hold 7.87 electrons, and dxy + dx²−y² − (dxz + dyz)/2 − dz² is +0.07, with z along the axis of Vzz. These counts move charge from anions to cations, so they compare only between sites with like neighbours, and to about 0.03 electron. A positive imbalance makes Vzz more positive, but uneven p orbitals, which aren't counted, often outweigh it.", "At Ti1, Ti2 and Se, a coarser mesh of k-points may change the gradient by up to a quarter, or by 0.04 × 10²¹ V/m² where it is small."]}, "run_times": {"this_property": ["r²SCAN single point with electric field gradients (9 atoms, 3,456 k-points): 18 s on 16 vCPUs (AMD EPYC).", "r²SCAN single point with electric field gradients (9 atoms, 1,539 k-points): 45 s on 4 vCPUs (AMD EPYC).", "r²SCAN single point (9 atoms, 735 k-points): 30 s on 4 vCPUs (AMD EPYC).", "Together these used 9.8 vCPU-minutes."]}}